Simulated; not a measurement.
{"formula": "PbZnVO4(OH)", "space_group": "Pnma", "property": "effective masses", "method": {"name": "r²SCAN without spin–orbit coupling or phonons, as the bare bands' conductivity masses, averaged over each edge's carriers at 300 K", "program": "The DFT code and BoltzTraP2 26.3.1"}, "notes": ["A carrier's mass is the harmonic mean over directions.", "The distance to the next band is the least at one k-point, among the states within 0.1 eV of the edge.", "Spin–orbit coupling on its heavy atoms can change the masses markedly.", "The remaining notes are on the crystal's structure and ground state.", "In our tests on thirteen oxides of pentavalent V, the gap in r²SCAN was from 13% narrower than the measured one to 30% wider, and more often wider."], "caution": "Some of these results are doubtful; see the notes after them.", "values": {"electron_mass_mₑ": 5.4, "electron_masses_by_direction_mₑ": {"along b": 3.3, "along a": 4.9, "along c": 19}, "electron_density_of_states_mass_mₑ": 7.6, "effective_density_of_conduction_states_at_300_K_per_cm3": 5.3e+20, "conduction_bottom_at": "Γ", "distance_to_the_next_conduction_band_eV": 0.0, "hole_mass_mₑ": 2.4, "hole_masses_by_direction_mₑ": {"along a": 1.6, "along b": 2.7, "along c": 3.5}, "hole_density_of_states_mass_mₑ": 2.4, "effective_density_of_valence_states_at_300_K_per_cm3": 9.2e+19, "valence_top_at": "Γ", "distance_to_the_next_valence_band_eV": 0.06}, "structure": {"cell": {"a": 7.584, "b": 6.064, "c": 9.406}, "sites": [["Pb", "4c", 0.1295, 0.25, 0.3257], ["Zn", "4a", 0, 0, 0], ["V", "4c", 0.1344, 0.25, 0.6895], ["O", "4c", 0.1457, 0.25, 0.0681], ["O", "4c", 0.3127, 0.25, 0.5733], ["O", "4c", 0.4562, 0.25, 0.9146], ["O", "8d", 0.1261, 0.0114, 0.7925], ["H", "4c", 0.2584, 0.25, 0.0169]], "relaxed_in": "r²SCAN", "starting_structure": "a calculated one from the Materials Project"}, "ground_state": {"method": "r²SCAN", "program": "dft", "energy_above_hull_meV_per_atom": 0, "magnetic_order": "none"}, "notes_on_the_results": {"on_the_method": {"known_error": "We have no test on bands as narrow as its electrons', whose masses depend strongly on the functional, and whose real carriers often hop as small polarons, while in our tests the holes' masses of nine semiconductors were 13% off HSE06's."}}, "run_times": {"this_property": ["r²SCAN single point with band energies, 5 runs (36 atoms, 24 k-points): from 12 s (bands at 30 k-points) to 53 s (bands at 320 k-points) on 16 vCPUs (AMD EPYC), summing to 3.1 min.", "r²SCAN single point with band energies, 2 runs (36 atoms, 24 k-points): 17 s (bands at 1 k-point) and 18 s (bands at 4 k-points) on 4 vCPUs (AMD EPYC).", "BoltzTraP2, band interpolation and Boltzmann transport (36 atoms, 12 bands, 348 irreducible k-points): 9 s on 4 vCPUs (AMD EPYC).", "Together these used 53 vCPU-minutes."]}}